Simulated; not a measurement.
{"formula": "Ba2Mo3O10", "space_group": "C2/m", "property": "Bader charges", "method": {"name": "r²SCAN+U (U = 2.7 eV on Mo), with Bader's analysis of the density", "program": "our DFT code", "known_error": "In our tests on over 100 crystals, our DFT code's and VASP's mean charges of an element differed by 0.01 e in the median, and by about 0.3 e at most, in perchlorates, where our DFT code's match a calculation with all the electrons."}, "notes": ["Sites are numbered by element in the order of the structure's list, and are given only where an element's atoms differ by 0.05 e or more.", "A Bader charge is not an oxidation state: in a salt it's usually smaller, and in an alloy it also counts how the atoms share the space.", "Our own script averages the atoms' charges, and gives any maximum of the density on a bond between two like atoms of a non-metal or metalloid to those atoms.", "The remaining notes are on the crystal's structure and ground state.", "The gap in r²SCAN+U may be too narrow, but a U on Mo or W can also open a gap in a crystal that is really a metal.", "r²SCAN+U can choose the wrong magnetic order, or give one to a crystal that really has none.", "A U can give moments to a compound with one d electron that really has none, as it does the metal SrVO₃, and VO₂, whose ions really pair."], "caution": "The crystal's structure or ground state is in some doubt; see the notes after the results.", "structure": {"cell": {"a": 18.464, "b": 6.118, "c": 7.851, "beta": 113.03}, "sites": [["Ba", "4i", 0.1088, 0, 0.7203], ["Ba", "4i", 0.2106, 0, 0.3123], ["Mo", "4g", 0, 0.2384, 0], ["Mo", "4i", 0.3161, 0, 0.9856], ["Mo", "4i", 0.4215, 0, 0.5423], ["O", "4e", 0.25, 0.25, 0], ["O", "4h", 0, 0.2992, 0.5], ["O", "4i", 0.024, 0, 0.1807], ["O", "4i", 0.2735, 0, 0.7375], ["O", "4i", 0.3681, 0, 0.2473], ["O", "4i", 0.473, 0, 0.8014], ["O", "8j", 0.1027, 0.2672, 0.0194], ["O", "8j", 0.1427, 0.2744, 0.4819]], "relaxed_in": "r²SCAN+U (U = 2.7 eV on Mo)", "starting_structure": "a calculated one from the Alexandria database"}, "values": {"mean_charges_e": {"Ba": 1.67, "Mo": 2.71, "O": -1.15}, "charges_of_unlike_sites_e": {"Mo1": 2.6, "Mo2": 2.64, "Mo3": 2.9, "O1": -1.25, "O2": -1.21, "O3": -1.14, "O4": -1.09, "O5": -1.19, "O6": -1.17, "O7": -1.15, "O8": -1.07}, "mean_basin_volumes_Å3": {"Ba": 22.8, "Mo": 9.2, "O": 13.1}}, "ground_state": {"method": "r²SCAN+U", "program": "our DFT code", "energy_above_hull_meV_per_atom": 90, "magnetic_order": "antiferromagnetic"}, "notes_on_the_results": {"notes": ["The remaining notes are on the crystal's structure and ground state.", "A U works against bonds between atoms of Mo or W, and favours moments in their place: in our tests with r²SCAN, it removed the pairs of MoO₂'s measured structure, and took the real La₂Mo₂O₇ from 9 to 67 meV per atom above the hull. Here such atoms have moments and lie near enough to bond, so those moments, the structure and any gap may be false, and the crystal may seem more stable than it is."]}, "run_times": {"this_property": ["Our DFT code, r²SCAN+U single point with Bader charges (30 atoms, 96 k-points, spin-polarised): 2.8 min on 16 vCPUs (AMD EPYC)."]}}